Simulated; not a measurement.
{"formula": "Ca2(SO3)2·H2O", "space_group": "Pbcn", "property": "Bader charges", "method": {"name": "r²SCAN, with Bader's analysis of the density", "program": "our DFT code", "known_error": "In our tests on over 100 crystals, our DFT code's and VASP's mean charges of an element differed by 0.01 e in the median, and by about 0.3 e at most, in perchlorates, where our DFT code's match a calculation with all the electrons."}, "notes": ["Sites are numbered by element in the order of the structure's list, and are given only where an element's atoms differ by 0.05 e or more.", "A Bader charge is not an oxidation state: in a salt it's usually smaller, and in an alloy it also counts how the atoms share the space.", "Our own script averages the atoms' charges, and gives any maximum of the density on a bond between two like atoms of a non-metal or metalloid to those atoms.", "The remaining notes are on the crystal's structure and ground state.", "The gap in r²SCAN is typically 20 to 30% too narrow, by our tests."], "structure": {"cell": {"a": 10.741, "b": 6.376, "c": 9.866}, "sites": [["Ca", "8d", 0.1442, 0.0204, 0.1295], ["H", "8d", 0.0463, 0.3576, 0.309], ["S", "8d", 0.1302, 0.3347, 0.8818], ["O", "4c", 0, 0.2612, 0.25], ["O", "8d", 0.0506, 0.1377, 0.9022], ["O", "8d", 0.2105, 0.283, 0.7587], ["O", "8d", 0.2164, 0.327, 0.0043]], "relaxed_in": "r²SCAN", "starting_structure": "a measured one from the Crystallography Open Database"}, "values": {"mean_charges_e": {"Ca": 1.67, "H": 0.6, "S": 2.64, "O": -1.41}, "charges_of_unlike_sites_e": {"O1": -1.26, "O2": -1.43, "O3": -1.43, "O4": -1.43}, "mean_basin_volumes_Å3": {"Ca": 11.9, "H": 2.3, "S": 12.6, "O": 16.4}}, "ground_state": {"method": "r²SCAN", "program": "our DFT code", "energy_above_hull_meV_per_atom": 62, "magnetic_order": "none"}, "run_times": {"this_property": ["Our DFT code, r²SCAN single point with Bader charges (52 atoms, 60 k-points): 30 s on 16 vCPUs (AMD EPYC)."]}}